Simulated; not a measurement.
{"formula": "MnCrS4", "space_group": "P2/m", "property": "optical response and colour of a metal", "method": {"name": "r²SCAN+rVV10", "program": "dft", "known_error": "In our tests on 21 metals, its reflectance near 633 nm missed the measured one by 4 percentage points in the median, but by 19 to 28 in copper, TiN and AuAl₂, and in an earlier test by 38 in VN."}, "notes": ["The spectrum is that of independent particles, without local fields or spin–orbit coupling. The free electrons' damping isn't calculated, but taken as 0.1 eV. The transitions between bands are smeared by 0.1 eV, and their lifetimes, which would smooth peaks and dips, are left out.", "A reflectance is a flat surface's at normal incidence, and the colour is that of its mirror reflection in daylight. They and ε are means over polarisations. The film is free-standing and has that mean ε, and the sunlight is AM1.5G. The sphere is far smaller than the wavelength, and a value for a range is a mean over photon energy.", "These are the figures of the magnetic order that is given, and can change much with that order. The plasma energy and colour can be far off if the moments are false. Local fields would change ε most for light polarised perpendicular to its layers.", "The lowest plasmon is taken as the first energy at which ε₁ rises through zero with an ε₂ under 2, or under 5 if that zero is sharp. The strongest peak of energy loss can lie far higher.", "The remaining notes are on the crystal's structure and ground state.", "Without a U, r²SCAN+rVV10 can turn an insulating sulfide or selenide with moments into a metal, as r²SCAN did GaV₄S₈ in our tests, though most such metals had no gap in HSE06 either.", "r²SCAN+rVV10 can give a metal moments that are too large, or that the real one lacks, and can choose the wrong order."], "structure": {"cell": {"a": 5.829, "b": 3.378, "c": 5.33, "beta": 90.13}, "sites": [["Mn", "1a", 0, 0, 0], ["Cr", "1e", 0.5, 0.5, 0], ["S", "2m", 0.332, 0, 0.2485], ["S", "2n", 0.1628, 0.5, 0.7555]], "relaxed_in": "r²SCAN+rVV10", "starting_structure": "a calculated one from the Alexandria database"}, "values": {"unscreened_plasma_energy_of_free_electrons_eV": 2.58, "least_unscreened_plasma_energy_over_polarisations_eV": 2.31, "polarisation_of_plasmon_and_onset": "in the direction in which the crystal conducts best", "lowest_plasmon_eV": 7.06, "interband_onset_eV": null, "reflectance_percent": {"450 nm": 38, "550 nm": 35, "633 nm": 34, "650 nm": 34}, "permittivity_at_633_nm": {"ε1": 6.8, "ε2": 9.0}, "interband_ε2": {"0.5 eV": 24, "0.75 eV": 17, "1 eV": 13, "1.25 eV": 12, "1.5 eV": 8.8, "2 eV": 8.9, "3 eV": 12, "5 eV": 7.0}, "colour_CIELAB": {"L*": 66, "a*": 0, "b*": -3, "C*": 3}, "sunlight_absorbed_by_an_opaque_piece_percent": 61, "daylight_through_a_10_nm_film_percent": 41, "width_of_hyperbolic_range_eV": 0.0, "absorption_of_a_small_sphere_in_water_um2_per_um3": {"400 to 700 nm": 13, "700 to 1350 nm": 8.4}, "mean_interband_ε2_from_800_to_2500_nm": 14}, "ground_state": {"method": "r²SCAN+rVV10", "program": "dft", "energy_above_hull_meV_per_atom": 56, "magnetic_order": "ferromagnetic"}, "notes_on_the_results": {"notes": ["The free electrons' plasma energy is 2.58 eV (2.8 along b, 2.6 at 13° from a and 2.3 at 13° from c). The plasmon is given for light polarised in the direction in which the crystal conducts best. That polarisation's ε₁ first rises through zero at 1.00 eV, but with an ε₂ of 13 that is too damped to count as a plasmon. The lowest zero that is sharp, or has little loss, is the plasmon at 7.06 eV.", "Up to 8 eV, the mean ε₂ of the transitions between bands has a local peak of 12 at 3.1 eV. For light polarised in the direction in which the crystal conducts best, the ε₂ of the transitions between bands is already over 1 at 0.3 eV, the lowest energy that is looked at, so no onset is given. A clear window, in which it stays under 1 just above the plasmon, is looked for only where the plasmon lies under 5 eV.", "At 633 nm, depending on the polarisation, the reflectance runs from 31 to 37%, a contrast of 7 points by the unrounded values.", "The absorption of a small sphere of it in water has no strong, clear peak between 0.5 and 5 eV, but rises to 65 μm² per μm³ by 5 eV. The sphere's plasmon needs ε₁ near −3.5 and a small ε₂.", "From 3.70 eV to 5.37 eV, ε₁ is negative for one polarisation and positive for another, and that is the widest of several such stretches. But to count as hyperbolic it has to be larger in size than ε₂ in both, and no such range is 0.05 eV wide. Within that stretch it comes nearest at 4.91 eV, where ε is −1.8 + 7.5i at 12° from a and 1.9 + 7.8i at 12° from c."]}, "run_times": {"this_property": ["r²SCAN+rVV10 single point with independent-particle optics (6 atoms, 896 k-points, 448-point k-mesh for the optics, 72 bands, k·p interpolation between the k-points, spin-polarised): 22 s on 16 vCPUs (AMD EPYC)."]}}